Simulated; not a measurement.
{"formula": "Zr2WO4(PO4)2", "space_group": "Pbcn", "property": "band gap under pressure", "method": {"name": "r²SCAN, from cells of slightly less and more volume with the shape and atoms relaxed, at 0 K", "program": "dft", "known_error": "In our tests of r²SCAN on nine mostly stiff crystals without moments, the gap's dE/d ln V was on average 1.0 eV from the measured one and its dE/dP 7 meV per GPa, though a soft crystal's error per GPa can be many times that."}, "notes": ["The slopes leave out spin–orbit coupling, which can change them.", "The remaining notes are on the crystal's structure and ground state.", "In a wide-gap oxide of Ti, V, Nb, Ta, Mo or W, the gap in r²SCAN is typically 0 to 15% below the measured edge of absorption, by our tests."], "values": {"gap_slope_with_pressure_meV_per_GPa": 39.4, "gap_slope_with_log_volume_eV": -2.51, "least_direct_gap_slope_with_log_volume_eV": -2.35, "hydrostatic_bulk_modulus_GPa": 63.8}, "measured": ["Measured: bulk modulus 61.3 GPa (298 K)."], "structure": {"cell": {"a": 12.385, "b": 9.23, "c": 9.407}, "sites": [["Zr", "8d", 0.1307, 0.226, 0.0479], ["W", "4c", 0, 0.5384, 0.25], ["P", "8d", 0.1433, 0.1169, 0.3947], ["O", "8d", 0.0279, 0.1698, 0.4168], ["O", "8d", 0.0701, 0.3503, 0.8727], ["O", "8d", 0.0939, 0.4263, 0.1602], ["O", "8d", 0.1517, 0.0449, 0.9289], ["O", "8d", 0.1764, 0.1412, 0.239], ["O", "8d", 0.2192, 0.2008, 0.4935]], "relaxed_in": "r²SCAN", "starting_structure": "a calculated one from the Materials Project"}, "ground_state": {"method": "r²SCAN", "program": "dft", "energy_above_hull_meV_per_atom": 5, "band_gap_eV": 4.19, "band_gap_with_spin_orbit_eV": 4.17, "magnetic_order": "none"}, "notes_on_the_results": {"notes": ["With 2% less and more volume (steps of 0.02 in ln V), and the shape and atoms relaxed, the pressure changes by +1.19 and −1.37 GPa, which is a bulk modulus of 63.8 GPa. Each 1% of volume changes a by 0.60%, b by 0.24% and c by 0.17%.", "The r²SCAN gap changes by +49 meV when squeezed and by −52 meV when stretched, so dE/d ln V is −2.51 eV and dE/dP is 39.4 meV per GPa.", "The least direct gap changes by +47 meV when squeezed and by −47 meV when stretched, so its dE/d ln V is −2.35 eV and its dE/dP is 36.9 meV per GPa."]}, "run_times": {"this_property": ["r²SCAN relaxation in a fixed cell, 8 runs (68 atoms, 36 k-points): from 47 s (5 steps) to 84 s (7 steps) on 16 vCPUs (AMD EPYC), summing to 8.4 min.", "r²SCAN single point with band energies, 3 runs (68 atoms, 8 k-points, bands at 21 k-points): 20 to 22 s each on 16 vCPUs (AMD EPYC), summing to 63 s.", "Together these used 2.5 vCPU-hours."]}}